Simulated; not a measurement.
{"formula": "AlPSe2S2", "space_group": "P1", "property": "band gap under pressure", "method": {"name": "r²SCAN+rVV10, from cells of slightly less and more volume with the shape and atoms relaxed, at 0 K", "program": "dft", "known_error": "In our tests of r²SCAN on nine mostly stiff crystals without moments, the gap's dE/d ln V was on average 1.0 eV from the measured one and its dE/dP 7 meV per GPa, though a soft crystal's error per GPa can be many times that."}, "notes": ["The remaining notes are on the crystal's structure and ground state.", "The gap in r²SCAN+rVV10 is typically 20 to 30% too narrow, by our tests."], "caution": "Some of these results are doubtful; see the notes after them.", "structure": {"cell": {"a": 5.668, "b": 5.675, "c": 5.921, "alpha": 117.32, "beta": 117.57, "gamma": 90.34}, "sites": [["Al", "1a", 0, 0, 0], ["P", "1a", 0.2356, 0.759, 0.4996], ["Se", "1a", 0.3574, 0.4114, 0.2444], ["Se", "1a", 0.5937, 0.1232, 0.7558], ["S", "1a", 0.1418, 0.6549, 0.7442], ["S", "1a", 0.8985, 0.8562, 0.2539]], "relaxed_in": "r²SCAN+rVV10", "starting_structure": "a calculated one from the Open Quantum Materials Database"}, "values": {"gap_slope_with_pressure_meV_per_GPa": -110, "gap_slope_with_log_volume_eV": 2.87, "least_direct_gap_slope_with_log_volume_eV": 0.21, "hydrostatic_bulk_modulus_GPa": 26.2}, "ground_state": {"method": "r²SCAN+rVV10", "program": "dft", "energy_above_hull_meV_per_atom": 13, "band_gap_eV": 1.94, "magnetic_order": "none"}, "notes_on_the_results": {"notes": ["With 2% less and more volume (steps of 0.02 in ln V), and the shape and atoms relaxed, the pressure changes by +0.55 and −0.50 GPa, which is a bulk modulus of 26.2 GPa. Each 1% of volume changes a by 0.52%, b by 0.53% and c by 0.16%, and the angles too.", "The r²SCAN+rVV10 gap changes by −58 meV when squeezed and by +57 meV when stretched, so dE/d ln V is 2.87 eV and dE/dP is −109.5 meV per GPa.", "The least direct gap changes by −4 meV when squeezed and by +4 meV when stretched, so its dE/d ln V is 0.21 eV and its dE/dP is −8.0 meV per GPa.", "A slope of under 1 eV in the volume is within the method's error, so even its sign is unsure."]}, "run_times": {"this_property": ["r²SCAN+rVV10 relaxation in a fixed cell, 11 runs (6 atoms, 294 k-points): from 22 s (3 steps) to 40 s (5 steps) on 16 vCPUs (Intel Xeon), summing to 5.1 min.", "r²SCAN+rVV10 single point with band energies, 3 runs (6 atoms, 4×4×4 k-mesh, bands at 121 k-points): 35 to 36 s each on 4 vCPUs (Intel Xeon), summing to 1.8 min.", "Together these used 89 vCPU-minutes."]}}